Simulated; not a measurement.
{"fragment": "MoH2Cp2", "formula": "MoC10H12", "covered_by": "H*, 12 in the cell, or 7.3 a nm²", "abbreviations": {"Cp": "cyclopentadienyl, C5H5"}, "face": "tetragonal MoSi₂(112)", "about": "Part of a network of reactions for the thermal atomic layer deposition of MoSi2 on itself. The slab was cut from the crystal at rev-vdW-DF2's lattice (a = 3.215, c = 7.867 Å), and is 8.3 Å thick, with its lowest 57% of atoms held and Si outermost. In rev-vdW-DF2 it had the lowest surface energy of 19 endings of 9 low-index faces that aren't polar, each in its smallest cell, at chemical potentials midway between those of the film's equilibria with its two neighbouring solids. In rev-vdW-DF2's tests of this slab with Cl, CO and an adatom, a finer k-mesh than the energies' moved an energy of adsorption by up to 0.02 eV (1.8%), a wider cell (where the site was the same) by 0.03 eV (2.3%), and more held layers by 0.09 eV (7.4%), where the percentages are of those energies' mean size. Its outer atoms shift off their symmetric places, in patterns that lie within 0.02 eV a cell of one another. The film is taken to be this form of the crystal, though it may grow in another, or be amorphous.", "method": "Plane-wave PAW DFT in our DFT code. rev-vdW-DF2 made the structures and vibrations, from starts that learned potentials proposed, and r²SCAN+rVV10, optB88-vdW and RPBE are single points on those structures. optB88-vdW is close kin to rev-vdW-DF2, so their agreement shows little. RPBE has no dispersion, so it binds large fragments too weakly, to the slab and to each other. A star marks what is adsorbed. Energies are electronic, with no zero-point energy unless they say so. PET-MAD ran with D3 dispersion. The slab is Mo32Si80, with its lowest 64 atoms held, in a cell of 1.65 nm² by 27.5 Å, with a dipole correction. Its k-mesh is 2×2 shifted for structures and 2×2 shifted for energies, which are extrapolated from a Gaussian smearing of 0.2 eV. Each energy had a search for lower electronic states. rev-vdW-DF2's also tested for a magnet, and the other methods have spin only where it found one. In a bond or a structure the slab's atoms are marked (s) and the layer's (l), and z is from the slab's highest atom under the layer alone. Atoms count as bonded within 1.22 times the sum of their covalent radii plus 0.1 Å, and hollows of different stacking aren't told apart. Wavenumbers are with the slab held still, so by the reduced mass the stretch of a bond to one of its atoms is too low, by up to about half where that atom is much the lighter. The layer is held still too, so the stretch of a heavy atom's bond to one of its light atoms can be several times too low. The layer's copies are spectators, and whatever the equation names is added to them. Every structure has that same count, which stay whole on the slab but are arranged anew, and its energy is taken against the layer alone, as its own search arranged it, which needn't be the lowest way. What is added can squeeze the spectators into the rest of a small cell, which can cost more than on a wide face at this coverage. Only a metal atom that is added, bare or in a complex, may bond to spectators, and not if one of its ligands is their like. Any other bond to one counts as another species, and so as another step. Whether such a layer would form, or last at a process's temperature, isn't tested here.", "the_layer_alone_in_rev-vdW-DF2": {"copies_by_their_bonds": {"H to 1 Si": 8, "H to 1 Mo and 1 Si": 4}}, "known_errors": ["Against 9 binding energies of H, O and small molecules on Ru, Rh and Ir, derived from measurements, the mean absolute error was 0.33 eV (29% of the mean size) in rev-vdW-DF2, 0.49 (43%) in r²SCAN+rVV10, 0.33 (29%) in optB88-vdW and 0.29 (25%) in RPBE. In rev-vdW-DF2, all of them were too strong. RPBE's error is mostly that of NH₃ and two alkanes, which it binds too weakly or not at all. In rev-vdW-DF2, 7 differences between them of over 0.2 eV (0.61 on average) were 25% off, and 100% had the right sign. So rev-vdW-DF2 missed our pass mark (0.2 eV and 25%, with differences under 50% off and 85% right in sign). Trends between faces are barely tested. No measured case had a halogen, a precursor or a large ligand, or was on Mo or a compound.", "In all 26 whole reactions that were checked against tabulated enthalpies (of metal halides, carbonyls and RuO₄), all four methods put the way from the gaseous precursor to the film too far uphill, by a mean 1.6 to 1.9 eV a molecule (47% to 57% of the mean size). Their spread doesn't show this error, and how it's shared among the steps is unknown.", "That check is of clean faces. Among spectators only two values were checked, water's binding among O on Ru and CO's barrier to burning among O on Rh (with 0.44 of a layer, against the measured 0.5), and the mean absolute error was 0.18 eV (20% of the mean size) in rev-vdW-DF2, 0.33 (37%) in r²SCAN+rVV10, 0.18 (21%) in optB88-vdW and 0.27 (30%) in RPBE. These are too few for a pass.", "A lower arrangement may exist. A fragment that is no step's reactant has seldom had such a start.", "Of 161 random states and tops on covered faces, a search twice as long from another seed found one lower by over 0.1 eV for 29 (18%), by 1.12 eV at most, and only a higher one for 25. It found one for 1 of the 2 that had none.", "In 14 random cases with no spin in the narrower cells, VASP's r²SCAN+rVV10 gave the saddles' heights over their two ends within 0.008 eV of this program's on average (1.0% of their mean size), and 0.04 eV at worst."], "search": "The learned potential PET-MAD relaxed 56 starts, and then 48 changes to the lowest. The starts brought the free molecule down onto the layer or into a hole in it, or took its poses from the clean face, so a lower form may lie behind a barrier. Some were set aside, as it broke up (1 start). Another learned potential relaxed the lowest again. DFT relaxed 5 of the proposed structures.", "reaction": "MoH2Cp2(g) → MoH2Cp2*", "its_energy_eV": {"covered": {"rev-vdW-DF2": -1.4, "r²SCAN+rVV10": -1.56, "optB88-vdW": -1.44, "RPBE": 0.04, "range": "1.60 eV, 144% of their mean size (0.16 eV without RPBE)", "signs": "differ, but only by RPBE's"}}, "entrance": "PET-MAD pressed the molecule through the layer onto the slab and lifted it off in several ways, and DFT relaxed only the highest point of the lowest one or two, with the height of its centre held and springs that keep its bonds from stretching far, which can raise it. A point whose layer then moved by over 0.8 Å is passed over, so the easiest way in may be lower. It lay 3.6 Å from the slab, and at -0.50 eV against the free molecule in rev-vdW-DF2. So no clear barrier over the gas was seen, but the potential may hide one further in.", "in_rev-vdW-DF2": {"bonded": "Mo to 1 Si; H to 1 Si", "bonds_to_the_slab_Å": {"Mo1–Si(s)": [2.96], "H22–Si(s)": [1.89]}, "own_bonds_Å": {"Mo1–C2": 2.27, "Mo1–C4": 2.29, "C2–C4": 1.44, "Mo1–C6": 2.34, "C4–C6": 1.42, "Mo1–C8": 2.33, "C6–C8": 1.42, "Mo1–C10": 2.3, "C2–C10": 1.43, "C8–C10": 1.43, "Mo1–C12": 2.31, "Mo1–C14": 2.36, "C12–C14": 1.42, "Mo1–C16": 2.32, "C14–C16": 1.42, "Mo1–C18": 2.28, "C16–C18": 1.44, "Mo1–C20": 2.29, "C12–C20": 1.43, "C18–C20": 1.43, "Mo1–H22": 1.75, "Mo1–H23": 1.7}, "bader_charge_e": 0.23, "bader_charges_e": {"Mo1": 1.27, "C2": -0.13, "C4": -0.13, "C6": -0.1, "C8": -0.12, "C10": -0.13, "C12": -0.14, "C14": -0.09, "C16": -0.13, "C18": -0.13, "C20": -0.13}, "work_function_eV": {"the_layer_alone": 4.85, "with_it": 3.4}, "wavenumbers_cm-1": "28 43 51 57 63 79 108 135 182 290 318 337 357 394 421 548 585 590 595 602 604 767 769 797 807 812 818 822 828 834 839 865 871 895 901 931 943 987 988 999 1009 1040 1045 1052 1061 1110 1111 1237 1244 1342 1350 1360 1363 1402 1406 1412 1418 1639 1842 3069 3100 3134 3142 3145 3148 3155 3157 3163 3166", "to_the_nearest_spectators_Å": ["H15–H(l) 2.18", "H7–H(l) 2.28", "H13–H(l) 2.44"], "structure_Å": "Mo1 0.00 0.00 2.95; C2 -0.16 -1.49 4.66; H3 0.15 -1.24 5.67; C4 -1.48 -1.30 4.12; H5 -2.34 -0.88 4.64; C6 -1.48 -1.80 2.79; H7 -2.31 -1.80 2.09; C8 -0.17 -2.28 2.50; H9 0.15 -2.70 1.55; C10 0.66 -2.09 3.65; H11 1.70 -2.38 3.73; C12 0.99 2.02 2.42; H13 1.33 2.23 1.41; C14 -0.30 2.34 2.95; H15 -1.10 2.83 2.40; C16 -0.35 1.87 4.28; H17 -1.21 1.95 4.95; C18 0.92 1.28 4.60; H19 1.21 0.87 5.56; C20 1.76 1.37 3.44; H21 2.80 1.07 3.35; H22 1.04 -0.36 1.60; H23 -1.33 0.42 1.98; Si(s) 0.04 -0.22 0.00; H(l) -3.08 3.03 1.49; H(l) -2.60 -3.98 1.48; H(l) 3.74 2.61 1.48"}, "notes": ["So that value says nothing of the layer's effect, and isn't given."], "doubts": ["Some of these results are doubtful; see the notes after them."], "notes_on_the_results": {"doubts": ["MoH2Cp2*, with the layer, moves an atom of the slab by about 0.76 Å, so it doesn't simply lie on the face as that was cut."]}, "run_times": ["a search for a fragment's layers with the learned potential PET-MAD (151 atoms): 2,622 s on 16 vCPUs (AMD EPYC).", "anneals by molecular dynamics, and relaxations with a learned potential, and not DFT (124 atoms): 107 s on one shared H100.", "relaxations with a learned potential, and not DFT, 2 runs (124 to 147 atoms): 2 s each on one shared H100.", "rev-vdW-DF2 relaxation of a slab in our DFT code, 10 runs (124 to 147 atoms): 69 to 1,489 s each on 16 vCPUs (AMD EPYC, Intel Xeon).", "rev-vdW-DF2 single point on a slab in our DFT code, with a search for lower electronic states, 7 runs (124 to 147 atoms): 33 to 1,119 s each on 16 vCPUs (AMD EPYC, Intel Xeon).", "a search for a fragment's poses with the learned potential PET-MAD (135 atoms): 1,533 s on 16 vCPUs (AMD EPYC).", "a search for a fragment's poses among spectators with the learned potential PET-MAD (147 atoms): 1,384 s on 16 vCPUs (AMD EPYC).", "r²SCAN+rVV10 single point on a slab in our DFT code, with a search for lower electronic states, 4 runs (124 to 147 atoms): 98 to 442 s each on 16 vCPUs (AMD EPYC, Intel Xeon).", "optB88-vdW single point on a slab in our DFT code, with a search for lower electronic states, 4 runs (124 to 147 atoms): 36 to 444 s each on 16 vCPUs (AMD EPYC, Intel Xeon).", "RPBE single point on a slab in our DFT code, with a search for lower electronic states, 4 runs (124 to 147 atoms): 22 to 137 s each on 16 vCPUs (AMD EPYC, Intel Xeon).", "rev-vdW-DF2 force constants of an adsorbate by finite differences in our DFT code, 4 runs (147 atoms): 600 to 1,492 s each on 16 vCPUs (AMD EPYC, Intel Xeon).", "rev-vdW-DF2 relaxation with a molecule's height held in our DFT code, with the learned potential PET-MAD choosing the steps (147 atoms): 1,635 s on 16 vCPUs (Intel Xeon)."]}